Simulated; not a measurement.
{"formula": "Sc3Au4Sn4", "space_group": "Immm", "property": "electric field gradients and quadrupole couplings", "method": {"name": "r²SCAN", "program": "dft", "known_error": "These runs use's own PAW data, which differ from the ground state's."}, "notes": ["The gradients are for atoms at rest. Vzz is the tensor's principal value of largest size. A coupling is the size of eQVzz/h, for the isotope's tabulated quadrupole moment Q (Stone, IAEA, INDC(NDS)-0833, 2021). A site's number counts its element's sites in the structure's order.", "Spin–orbit coupling is left out, which can move the gradients at and beside Au and Sn. In our tests it moved some heavy elements' by next to nothing, and Bi's in Bi₂Se₃ by over half."], "caution": "Some of these results are doubtful; see the notes after them.", "values": {"sites": {"Sc1": {"Vzz_1e21_V_per_m2": 2.28, "asymmetry": 0.51, "isotope": "45Sc", "quadrupole_coupling_size_MHz": 12.1, "highest_NQR_line_MHz": 2.53}, "Sc2": {"Vzz_1e21_V_per_m2": -1.23, "asymmetry": 0.84, "isotope": "45Sc", "quadrupole_coupling_size_MHz": 6.54, "highest_NQR_line_MHz": 1.3}, "Au": {"Vzz_1e21_V_per_m2": -7.72, "asymmetry": 0.06, "Vzz_axis": "at 57° to its shortest bond (to Sn)", "isotope": "197Au", "quadrupole_coupling_size_MHz": 102, "highest_NQR_line_MHz": 51.1}, "Sn1": {"Vzz_1e21_V_per_m2": -6.47, "asymmetry": 0.79}, "Sn2": {"Vzz_1e21_V_per_m2": 8.57, "asymmetry": 0.39}}}, "structure": {"cell": {"a": 4.358, "b": 7.109, "c": 15.419}, "sites": [["Sc", "2a", 0, 0, 0], ["Sc", "4j", 0.5, 0, 0.3734], ["Au", "8l", 0, 0.2902, 0.333], ["Sn", "4h", 0, 0.2, 0.5], ["Sn", "4i", 0, 0, 0.2155]], "relaxed_in": "r²SCAN", "starting_structure": "a guess, made by putting other elements into a known structure and scaling its cell"}, "ground_state": {"method": "r²SCAN", "program": "dft", "energy_above_hull_meV_per_atom": 234, "magnetic_order": "none"}, "notes_on_the_results": {"notes": ["Among the atoms of Au, Vzz lies along 2 different directions.", "By Löwdin's projections in the DFT code, Au's d orbitals hold 9.65 electrons, and dxy + dx²−y² − (dxz + dyz)/2 − dz² is +0.01, with z along the axis of Vzz. These counts move charge from anions to cations, so they compare only between sites with like neighbours, and to about 0.03 electron. A positive imbalance makes Vzz more positive, but uneven p orbitals, which aren't counted, often outweigh it.", "The gradient at Au is less sure than the known error says. Those of linear gold(I) were 11 to 38% too small, and those of square-planar gold(III) up to 1.9 mm/s off, most of all where the measured one is near zero.", "At Sc1, Sc2, Sn1 and Sn2, a coarser mesh of k-points may change the gradient by up to a quarter, or by 0.04 × 10²¹ V/m² where it is small.", "Where the asymmetry is near 1, Vzz's sign and axis say little."]}, "run_times": {"this_property": ["r²SCAN single point with electric field gradients (11 atoms, 960 k-points): 2.3 min on 4 vCPUs (Intel Xeon).", "r²SCAN single point with electric field gradients on a coarser k-mesh as a check (11 atoms, 432 k-points): 30 s on 4 vCPUs (Intel Xeon).", "r²SCAN single point (11 atoms, 432 k-points): 18 s on 16 vCPUs (Intel Xeon).", "Together these used 16 vCPU-minutes."]}}